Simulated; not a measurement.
{"formula": "Ag2Co2GeO6", "space_group": "C2/m", "property": "spin–orbit splittings at the band edges", "method": {"name": "r²SCAN with spin–orbit coupling", "program": "dft", "known_error": "In our tests on 11 semiconductors with no atom heavier than tellurium, r²SCAN's split-off energies were typically 5% under the measured ones (in Carrier and Wei, arXiv:cond-mat/0403409), while its gaps are usually too narrow, and its spin splittings have had only one test against measurement (Sakano et al., arXiv:1205.3005)."}, "notes": ["The bands, and so the gap, were made self-consistent with spin–orbit coupling, with no atom moved.", "The crystal has an inversion, which with time reversal keeps every level twofold, so no band's spins are split.", "Coordinates of k are in the reciprocal axes of the conventional cell.", "The remaining notes are on the crystal's structure and ground state.", "r²SCAN+U puts Cu's and Ag's filled d levels too high, so such a compound's gap is typically 0.8 to 1.5 eV too narrow, and can close."], "values": {"r²SCAN_gap_without_the_coupling_eV": 1.53, "r²SCAN_gap_with_the_coupling_eV": 1.53, "valence_top_at": "near k = (0.17, 0.58, 0.06)", "conduction_bottom_at": "Γ", "valence_spin_splitting_meV": 0, "valence_spin_splitting_coefficient_α_eV_Å": 0, "conduction_spin_splitting_meV": 0, "conduction_spin_splitting_coefficient_α_eV_Å": 0}, "structure": {"cell": {"a": 4.937, "b": 8.486, "c": 6.372, "beta": 112.97}, "sites": [["Ag", "4g", 0, 0.3276, 0], ["Co", "4h", 0, 0.3331, 0.5], ["Ge", "2c", 0, 0, 0.5], ["O", "4i", 0.4123, 0, 0.6686], ["O", "8j", 0.0814, 0.1674, 0.3322]], "relaxed_in": "r²SCAN+U (U = 2.3 eV on Co)", "starting_structure": "a calculated one from the Alexandria database"}, "ground_state": {"method": "r²SCAN+U", "program": "dft", "energy_above_hull_meV_per_atom": 69, "magnetic_order": "none"}, "notes_on_the_results": {"notes": ["Without the coupling, neither edge is a threefold level that lies clear of the other bands, so no split-off energy is given."]}, "run_times": {"this_property": ["r²SCAN single point, 2 runs (11 atoms): 6 s (100 k-points) and 18 s (288 k-points) on 4 vCPUs (Intel Xeon).", "r²SCAN single point with band energies (11 atoms, 100 k-points, bands at 167 k-points): 5 s on 16 vCPUs (AMD EPYC).", "r²SCAN single point with band energies, 2 runs (11 atoms, 100 k-points): 11 s (bands at 15 k-points) and 16 s (bands at 35 k-points) on 4 vCPUs (Intel Xeon).", "r²SCAN+SOC single point with band energies (11 atoms, 100 k-points, with a search for the band edges over many further k-points): 10 s on 16 vCPUs (AMD EPYC).", "Together these used 7.4 vCPU-minutes."]}}